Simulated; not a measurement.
{"formula": "RbHfF5", "space_group": "Cmce", "property": "relaxed structure and formation energy", "method": {"name": "r²SCAN", "program": "dft", "known_error": "On oxides and halides in our tests, it missed measured formation enthalpies by 0.07 eV per atom and volumes by 1% on average. Its competing phases and elements may have used any of our builds. Put on one zero, their energies agreed within 0.13 meV per atom in nine of ten, but about one magnetic run in fifty ended in another state."}, "notes": ["A learned potential took the relaxation's first steps, and DFT finished it. No distortion of lower symmetry was looked for, except any that an order of spins or orbitals brings, so the crystal may be unstable against one.", "The values with spin–orbit coupling rest on a further run, with no atom moved. All the others leave it out.", "The hull is built from a list of measured and predicted phases of these elements, in the same method. Most of those were relaxed by a learned potential and then loosely by DFT, which in a few left the potential's cell as it was.", "In our tests the cohesive energies of 22 transition metals missed by 0.4 eV per atom on average, and a compound carries its elements' errors in proportion.", "A label such as F1 counts that element's sites, in the structure's order.", "The formation energy is relative to bcc Rb, hcp Hf and F₂ molecules.", "Our list of phases has no other structure of this formula, so none was compared.", "The gap of a halide in r²SCAN is typically 25 to 35% too narrow, by our tests."], "structure": {"cell": {"a": 13.326, "b": 7.921, "c": 7.917}, "sites": [["Rb", "8d", 0.2033, 0, 0], ["Hf", "8f", 0, 0.1621, 0.3385], ["F", "8d", 0.4121, 0, 0], ["F", "8f", 0, 0.063, 0.7907], ["F", "8f", 0, 0.2096, 0.0643], ["F", "16g", 0.1443, 0.2142, 0.2895]], "relaxed_in": "r²SCAN", "before_relaxation": {"source": "a measured one from the Crystallography Open Database", "space_group": "P2_1/c", "cell": {"a": 7.766, "b": 7.896, "c": 7.898, "beta": 120.52}, "sites": [["Rb", "4e", 0.0872, 0, 0.2937], ["Hf", "4e", 0.5, 0.1621, 0.1628], ["F", "4e", 0.2123, 0.2095, 0.0703], ["F", "4e", 0.2132, 0.7109, 0.1423], ["F", "4e", 0.3256, 0.5001, 0.4124], ["F", "4e", 0.4977, 0.207, 0.4359], ["F", "4e", 0.4996, 0.5641, 0.7911]]}}, "values": {"formation_energy_eV_per_atom": -3.859, "energy_above_hull_meV_per_atom": 0, "cohesive_energy_eV_per_atom": 5.5, "band_gap_eV": 7.53, "gap_is_direct": false, "least_direct_gap_eV": 7.55, "density_g_per_cm3": 5.71, "volume_Å3_per_atom": 14.92, "magnetic_order": "none", "formation_energy_with_spin_orbit_eV_per_atom": -3.856, "band_gap_with_spin_orbit_eV": 7.5, "least_direct_gap_with_spin_orbit_eV": 7.52, "dimensions_of_bonding": 3, "is_polar": false, "nearest_neighbours_Å": {"Hf–F": 2.0, "Rb–F": 2.78}, "neighbours": {"Rb": "11 F at 2.78 to 3.22 Å [2 more F at 3.81 Å]", "Hf": "8 F at 2.00 to 2.21 Å [HfF₈ triangular dodecahedron]", "F1": "2 Hf at 2.16 Å (114° apart) and 1 Rb at 2.78 Å", "F2": "2 Hf at 2.06 and 2.21 Å (160° apart) and 2 Rb at 3.21 Å", "F3": "2 Hf at 2.06 and 2.20 Å (160° apart) and 2 Rb at 3.22 Å", "F4": "1 Hf at 2.00 Å and 3 Rb (1 at 2.92, 1 at 2.96 and 1 at 3.13 Å)"}, "shortest_distances_of_other_pairs_Å": {"Hf–Hf": 3.62}, "lowest_mixture_of_other_formulas": [{"formula": "Rb2HfF6", "space_group": "P-3m1", "share_of_atoms": 0.643, "formation_energy_eV_per_atom": -3.701, "structure_is_from": "the Materials Project"}, {"formula": "HfF4", "space_group": "P4_2/m", "share_of_atoms": 0.357, "formation_energy_eV_per_atom": -4.076, "structure_is_by_analogy": true}], "energy_above_that_mixture_meV_per_atom": -24}, "measured": ["Measured at an unlisted temperature, in space group P2_1/c: a = 7.766 Å, b = 7.896 Å, c = 7.898 Å and β = 120.52° (Koller and Müller, Zeitschrift für anorganische und allgemeine Chemie 628, 575, 2002; COD 1531560). The relaxed volume is 0.1% larger. The relaxed crystal is more symmetric than the measured one: its cell's shape differs by strains of up to 0.5%, and its atoms are displaced by up to 0.04 Å.", "Measured on RbHfF5 (P21/c): volume 14.90 Å³/atom (diffraction)."], "notes_on_the_results": {"notes": ["The crystal's relaxation began in space group P2_1/c with 28 atoms in the primitive cell, and ended within 0.03 Å of the higher symmetry of space group Cmce.", "Through its 8 F, Hf shares an edge with 1 Hf, and corners with 4 Hf. That count leaves out Rb.", "The HfF₄ in the mixture lies 6 meV per atom below a measured form, which is in space group C2/c (COD 1539700).", "The relaxed crystal is itself among the listed phases, one from the Materials Project, and the Materials Project or the COD lists a sample in its space group.", "No moments survive from a start with parallel spins.", "The band gap is indirect, from a point near k = (1, 0.26, 0) to the zone-boundary point k = (1, 0, 0). At their nearest, the two edges' k-points lie 0.20 Å⁻¹ apart. The least direct gap lies at the zone-boundary point k = (1, 0, 0). Here k is in the reciprocal axes of the conventional cell."]}, "run_times": {"relaxation_and_ground_state": ["r²SCAN single point, 2 runs (28 atoms): 10 s (16 k-points) and 18 s (3×3×3 k-mesh, spin-polarised) on 4 vCPUs.", "r²SCAN relaxation (28 atoms, 3×3×3 k-mesh, 7 steps): 26 s on 4 vCPUs (Intel Xeon 6975P-C).", "r²SCAN relaxation (28 atoms, 90 k-points, 2 steps): 3 s on one H100 GPU.", "r²SCAN single point with band energies, 2 runs (28 atoms, 3×3×3 k-mesh): 29 s (bands at 24 k-points) and 53 s (bands at 48 k-points) on 4 vCPUs (Intel Xeon).", "r²SCAN+SOC single point with band energies (28 atoms, 16 k-points, bands at 14 k-points): 4 s on one H100 GPU.", "Together these used 9.1 vCPU-minutes and 7 s of an H100."]}}